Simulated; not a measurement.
{"material": "amorphous C₅₂H₄₈ at 1.693 g/cm³", "family": "covalent amorphous films", "design": {"base": "C", "second": "H", "second_percent": 48, "third": null, "third_percent": 0, "fourth": null, "fourth_percent": 0, "packing": 74}, "nominal_atomic_percent": {"C": 52.0, "H": 48.0}, "method": "One cell of this glass, which learned potentials quenched from the melt and DFT then relaxed. One cell's values scatter about the glass's. Springs hindered gas molecules from forming while it was hot, and where there is Si they also hinder any O from bonding to C or H. The density is an input. So fast a quench leaves far more dangling bonds than a real film has, and the composition may really crystallise or unmix. VASP then calculated the cells in r²SCAN+rVV10 at one k-point, without spin. A learned potential proposes how the ions follow a strain or a field, and directions in which it slides are pinned. That can leave one cell's modulus a fifth too high. The moduli are Voigt's averages, an upper bound. Neighbours are counted within 0.4 Å of the sum of their covalent radii but not across four-membered rings, and their means are over the atoms other than hydrogen. The mean bond length averages each kind of bond's median, and leaves out bonds to hydrogen. The formation energy is from the elements' crystals and molecules, with no correction. The electrons' responses are plain r²SCAN's. The spectrum is of independent electrons on a finer mesh, with the empty bands raised by HSE06's shift. The index is at 633 nm, from ε∞ in a finite field, with that spectrum's dispersion.", "check_against_measurements": {"summary": "Against measurements on deposited films, at their measured densities, this method's mean error, and its root-mean-square error in a change, were: Young's modulus 15% high and 31% (9 cases, and 4 with no value); index 31% high and 76% (10 cases, and 7 with no value); dielectric constant κ 4% low and 23% (13 cases, and 1 with no value). Over amorphous materials of all sorts, they were 1% high and 2% for 50 bond lengths, and 1% high and 13% for 53 coordination numbers. The index did no better than predicting no change. No formation energy or thermal conductivity was compared.", "properties": {"Young's modulus": {"bar": "missed, with an error in a change of 31%, against a bar of 22% and 143% for predicting no change", "least_change_taken_as_resolved": "37%"}, "dielectric constant κ": {"bar": "missed, with an error in a change of 23%, against a bar of 15% and 40% for predicting no change", "least_change_taken_as_resolved": "27%"}, "mean bond length": {"bar": "missed, with an error in a change of 2.7% among films, against a bar of 2% and 22% for predicting no change", "least_change_taken_as_resolved": "4%"}, "mean coordination number": {"bar": "missed, with an error in a change of 13% (15% among films), against a bar of 10% and 69% for predicting no change", "least_change_taken_as_resolved": "17%"}}, "failed": {"refractive index": "an error in a change of 76%, against a bar of 3.5% and 18% for predicting no change"}}, "atoms_in_the_cell": {"C": 78, "H": 72}, "density_g_per_cm3": 1.693, "youngs_modulus_gpa": 105.171, "mean_coordination": 3.487, "mean_bond_length_angstrom": 1.485, "formation_energy_ev_per_atom": 0.096, "pressure_gpa": 4.61, "bulk_modulus_gpa": 77.677, "shear_modulus_gpa": 41.265, "hse06_gap_between_levels_at_gamma_ev": 0.705, "failures": ["It gave no response to a field. Its ε∞ was very uneven or far too large, as a level in the gap can make it, and is left out."], "structure_from_the_learned_potential": {"cubic_cell_side_angstrom": 9.967, "positions_angstrom": {"C": [[6.652, 3.056, 0.95], [8.401, 8.055, 2.877], [9.362, 6.524, 6.014], [4.445, 2.851, 9.793], [2.854, 8.61, 2.729], [7.31, 8.804, 2.601], [3.897, 2.599, 1.176], [6.106, 4.398, 8.946], [7.131, 6.006, 6.997], [3.457, 5.679, 3.783], [7.863, 9.04, 8.047], [9.891, 2.829, 7.276], [9.634, 1.39, 1.343], [8.592, 6.674, 2.438], [9.924, 2.597, 1.891], [5.627, 9.28, 8.525], [5.25, 5.486, 5.499], [7.846, 5.114, 0.565], [0.589, 0.299, 1.039], [1.675, 9.47, 6.747], [6.741, 8.614, 8.865], [4.03, 4.002, 7.771], [8.384, 6.287, 1.135], [1.643, 6.535, 8.587], [6.188, 5.332, 4.329], [7.923, 6.231, 5.895], [8.408, 7.406, 0.169], [6.961, 7.892, 0.156], [3.811, 0.868, 6.407], [3.852, 7.621, 9.506], [9.595, 7.986, 6.421], [3.077, 9.661, 6.719], [7.244, 5.2, 9.235], [0.236, 6.055, 8.958], [6.053, 0.475, 7.658], [3.562, 4.081, 1.687], [1.41, 2.541, 7.267], [5.605, 5.286, 2.908], [2.326, 7.425, 9.627], [8.905, 6.926, 8.739], [3.602, 3.066, 8.697], [7.542, 5.92, 4.582], [8.501, 0.754, 6.423], [4.226, 8.822, 8.648], [6.663, 9.523, 3.753], [1.204, 6.761, 4.267], [9.127, 8.214, 7.913], [9.368, 2.223, 4.738], [2.222, 2.369, 8.536], [1.036, 8.44, 6.075], [1.327, 2.997, 2.396], [2.027, 4.175, 1.658], [2.808, 8.661, 4.248], [8.963, 3.62, 1.942], [5.756, 3.394, 9.867], [9.288, 2.582, 8.638], [5.163, 1.036, 6.625], [3.778, 5.378, 5.233], [8.641, 6.05, 3.743], [1.518, 5.41, 2.292], [7.661, 3.078, 6.203], [0.234, 1.015, 4.322], [6.243, 2.154, 2.057], [7.803, 3.833, 1.182], [5.8, 5.478, 6.774], [8.887, 2.207, 6.193], [2.033, 2.561, 6.025], [7.522, 0.185, 7.364], [3.191, 1.938, 5.669], [3.873, 8.509, 7.145], [7.734, 6.063, 8.272], [6.617, 8.868, 1.296], [2.036, 5.937, 3.404], [1.666, 7.891, 4.892], [5.246, 4.68, 7.857], [4.801, 1.685, 1.978], [4.223, 4.602, 2.985], [9.89, 6.105, 4.654]], "H": [[8.471, 2.245, 4.115], [8.217, 2.741, 8.659], [3.418, 4.364, 5.397], [9.956, 8.718, 8.421], [6.314, 4.748, 2.304], [1.593, 2.67, 9.373], [4.76, 0.727, 1.459], [1.983, 2.137, 2.44], [3.893, 4.758, 0.894], [3.783, 8.387, 4.659], [2.132, 6.97, 0.633], [1.851, 8.408, 9.658], [6.93, 1.317, 2.144], [3.582, 9.649, 8.968], [2.672, 9.704, 4.518], [0.583, 5.815, 1.949], [1.081, 1.241, 3.696], [6.076, 1.337, 8.365], [8.863, 8.274, 3.831], [9.367, 4.527, 2.345], [8.206, 0.397, 5.438], [9.463, 1.548, 8.927], [9.07, 8.2, 0.512], [0.077, 5.11, 8.447], [6.979, 2.727, 5.431], [4.246, 7.755, 0.544], [9.71, 3.22, 9.407], [2.956, 2.082, 1.049], [5.595, 9.644, 3.572], [7.944, 4.088, 5.954], [9.799, 3.904, 7.047], [6.306, 7.031, 0.268], [1.235, 3.324, 3.426], [4.805, 8.391, 6.586], [3.685, 2.241, 4.753], [6.409, 2.71, 2.99], [8.605, 1.237, 1.043], [3.48, 7.814, 2.343], [3.312, 7.588, 7.086], [1.724, 4.152, 0.61], [3.342, 4.236, 6.994], [9.595, 0.292, 3.78], [6.431, 4.254, 4.46], [2.414, 1.304, 8.735], [1.866, 8.454, 2.316], [1.084, 0.203, 7.328], [4.404, 1.51, 2.981], [3.229, 6.011, 5.93], [0.492, 0.008, 9.955], [3.243, 9.548, 2.341], [0.645, 0.522, 5.182], [1.643, 6.994, 7.601], [0.177, 5.039, 4.757], [2.245, 5.627, 8.494], [1.632, 0.53, 1.232], [8.913, 8.55, 5.781], [7.058, 0.548, 3.968], [0.333, 9.374, 1.617], [7.133, 3.103, 7.15], [1.552, 3.145, 5.256], [5.505, 6.283, 2.469], [6.791, 9.87, 0.884], [6.783, 8.93, 4.663], [4.321, 6.719, 9.104], [5.559, 1.913, 6.143], [0.27, 5.781, 0.041], [9.831, 5.891, 6.761], [4.333, 3.738, 3.65], [9.835, 3.182, 4.531], [5.538, 8.845, 1.462], [3.965, 6.621, 3.576], [9.422, 0.241, 6.64]]}}, "structure_relaxed_by_dft": {"cubic_cell_side_angstrom": 9.967, "positions_angstrom": {"C": [[6.65, 3.061, 0.957], [8.4, 8.06, 2.916], [9.378, 6.515, 6.005], [4.44, 2.83, 9.794], [2.863, 8.646, 2.734], [7.288, 8.782, 2.647], [3.906, 2.579, 1.185], [6.089, 4.396, 8.95], [7.128, 6.009, 7.003], [3.45, 5.681, 3.775], [7.865, 9.046, 8.038], [9.894, 2.816, 7.26], [9.574, 1.392, 1.366], [8.587, 6.681, 2.431], [9.885, 2.602, 1.914], [5.628, 9.333, 8.567], [5.232, 5.54, 5.511], [7.853, 5.117, 0.543], [0.537, 0.306, 1.019], [1.674, 9.483, 6.749], [6.751, 8.657, 8.885], [3.995, 4.013, 7.792], [8.431, 6.309, 1.133], [1.649, 6.523, 8.622], [6.177, 5.362, 4.333], [7.93, 6.211, 5.893], [8.419, 7.427, 0.165], [6.966, 7.906, 0.166], [3.829, 0.816, 6.347], [3.86, 7.614, 9.567], [9.595, 7.983, 6.404], [3.08, 9.658, 6.745], [7.222, 5.216, 9.247], [0.23, 6.049, 8.963], [6.043, 0.48, 7.634], [3.561, 4.065, 1.685], [1.412, 2.455, 7.243], [5.6, 5.301, 2.903], [2.317, 7.441, 9.654], [8.91, 6.937, 8.734], [3.587, 3.042, 8.696], [7.546, 5.918, 4.585], [8.476, 0.758, 6.382], [4.23, 8.846, 8.733], [6.611, 9.516, 3.777], [1.204, 6.787, 4.242], [9.133, 8.218, 7.897], [9.385, 2.235, 4.739], [2.248, 2.262, 8.505], [1.038, 8.456, 6.078], [1.315, 2.98, 2.37], [2.022, 4.16, 1.637], [2.832, 8.658, 4.257], [8.955, 3.661, 1.962], [5.744, 3.389, 9.869], [9.295, 2.596, 8.629], [5.19, 0.963, 6.525], [3.76, 5.404, 5.236], [8.652, 5.998, 3.732], [1.521, 5.404, 2.268], [7.654, 3.082, 6.203], [0.25, 1.024, 4.329], [6.256, 2.172, 2.089], [7.78, 3.865, 1.187], [5.772, 5.495, 6.785], [8.884, 2.212, 6.189], [2.091, 2.563, 6.019], [7.514, 0.181, 7.339], [3.258, 1.961, 5.654], [3.862, 8.513, 7.244], [7.722, 6.085, 8.27], [6.596, 8.835, 1.334], [2.04, 5.954, 3.368], [1.674, 7.899, 4.891], [5.211, 4.706, 7.877], [4.818, 1.684, 2.009], [4.22, 4.603, 2.984], [9.913, 6.085, 4.642]], "H": [[8.496, 2.272, 4.104], [8.233, 2.828, 8.659], [3.425, 4.385, 5.43], [0.001, 8.736, 8.388], [6.317, 4.754, 2.313], [1.611, 2.39, 9.382], [4.791, 0.714, 1.507], [1.947, 2.099, 2.347], [3.891, 4.745, 0.89], [3.806, 8.349, 4.655], [2.09, 7.02, 0.671], [1.853, 8.435, 9.64], [6.95, 1.338, 2.187], [3.573, 9.658, 9.067], [2.718, 9.7, 4.555], [0.577, 5.801, 1.928], [1.063, 1.248, 3.655], [6.053, 1.362, 8.322], [8.882, 8.262, 3.866], [9.423, 4.579, 2.248], [8.14, 0.449, 5.391], [9.404, 1.546, 8.901], [9.081, 8.229, 0.493], [0.072, 5.107, 8.439], [6.985, 2.75, 5.407], [4.245, 7.696, 0.616], [9.771, 3.199, 9.398], [2.971, 2.04, 1.072], [5.541, 9.608, 3.575], [7.942, 4.099, 5.976], [9.851, 3.894, 7.014], [6.314, 7.036, 0.237], [1.278, 3.279, 3.417], [4.78, 8.335, 6.672], [3.793, 2.319, 4.779], [6.408, 2.746, 3.02], [8.545, 1.242, 1.052], [3.448, 7.828, 2.32], [3.285, 7.597, 7.207], [1.742, 4.134, 0.576], [3.294, 4.268, 7.029], [9.601, 0.267, 3.838], [6.407, 4.279, 4.461], [2.558, 1.197, 8.539], [1.861, 8.551, 2.329], [1.088, 0.297, 7.283], [4.409, 1.523, 3.013], [3.193, 6.057, 5.908], [0.467, 0.062, 9.919], [3.298, 9.575, 2.361], [0.717, 0.568, 5.186], [1.66, 6.959, 7.623], [0.219, 5.025, 4.767], [2.257, 5.612, 8.562], [1.581, 0.53, 1.233], [8.905, 8.535, 5.761], [6.982, 0.561, 3.954], [0.275, 9.355, 1.564], [7.102, 3.074, 7.141], [1.65, 3.233, 5.283], [5.485, 6.286, 2.431], [6.739, 9.865, 0.971], [6.72, 8.953, 4.711], [4.315, 6.717, 9.131], [5.654, 1.714, 5.897], [0.246, 5.759, 0.047], [9.846, 5.881, 6.754], [4.343, 3.742, 3.654], [9.881, 3.188, 4.552], [5.513, 8.767, 1.486], [3.956, 6.628, 3.565], [9.397, 0.224, 6.546]]}}, "run_times": ["melt and quenches on learned NEPs in LAMMPS, and an anneal on PET-MAD-S 1.6, 6 runs (150 atoms): 6,909 to 7,986 s each on 4 vCPUs (AMD EPYC).", "r²SCAN+rVV10 relaxation in VASP, 6 runs (150 atoms): 545 to 1,759 s each on 16 vCPUs (AMD EPYC).", "r²SCAN response to a field in VASP, 3 runs (150 atoms): 1,050 to 2,189 s each on 16 vCPUs (AMD EPYC).", "r²SCAN+rVV10 force constants in VASP, 3 runs (150 atoms): 445 to 727 s each on 16 vCPUs (AMD EPYC).", "r²SCAN+rVV10 elastic constants in VASP, 5 runs (150 atoms): 814 to 1,321 s each on 16 vCPUs (AMD EPYC).", "HSE06 levels in VASP, 4 runs (150 atoms): 79 to 1,279 s each on 16 vCPUs (AMD EPYC).", "r²SCAN optical spectrum in VASP, 4 runs (150 atoms): 282 to 587 s each on 16 vCPUs (AMD EPYC, Intel Xeon).", "r²SCAN response to a field in VASP, with no result: 61 s on 16 vCPUs (AMD EPYC).", "r²SCAN+rVV10 elastic constants in VASP, with no result: 1,764 s on 16 vCPUs (AMD EPYC)."]}